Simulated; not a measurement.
{"formula": "KF", "space_group": "Fm-3m", "property": "large polarons", "method": {"name": "r²SCAN, by Fröhlich's model and Feynman's solution of it, from the band masses, the Born charges and the vibrations at Γ", "program": "our DFT code", "known_error": "In our tests on six simple semiconductors and halides, the electrons' coupling lay within 20% of the value that follows from measurements in five (listed by Devreese, arXiv:cond-mat/0004497) and was half of it in CuCl (whose measured phonon we took from memory), and holes, edges of d or f bands and compounds of Pb, Bi or Po weren't tested."}, "notes": ["Masses are in electron masses, at the polar phonons' energy from each band edge, and α is the Fröhlich coupling. The model leaves out short-range forces, which can trap a carrier whatever its α.", "Here k is in the reciprocal vectors of the cell that is given.", "The remaining notes are on the crystal's structure and ground state.", "The gap of a halide in r²SCAN is typically 25 to 35% too narrow, by our tests."], "caution": "The crystal's structure or ground state is in some doubt; see the notes after the results.", "values": {"electron_frohlich_coupling": 4.53, "electron_polaron_binding_meV": 195, "electron_polaron_mass_m_e": 1.7, "hole_frohlich_coupling": null, "hole_polaron_binding_meV": null, "hole_polaron_mass_m_e": null, "mean_longitudinal_polar_phonon_meV": 40}, "structure": {"cell": {"a": 5.318}, "sites": [["K", "4a", 0, 0, 0], ["F", "4b", 0.5, 0.5, 0.5]], "relaxed_in": "r²SCAN", "starting_structure": "a measured one from the Crystallography Open Database"}, "ground_state": {"method": "r²SCAN", "program": "our DFT code", "energy_above_hull_meV_per_atom": 0, "magnetic_order": "none"}, "notes_on_the_results": {"notes": ["ε∞ is 1.93 and ε₀ is 5.43, and 1/ε∞ − 1/ε₀, as a mean over directions, is 0.333. The longitudinal polar modes that screen most lie at about 40 meV.", "Electrons, at Γ: the conductivity mass is 0.55, and α uses ⟨√m⟩² = 0.55. Summed over the polar modes, α is 4.53, and with a mean phonon of 40 meV the length √(ħ/2mω) is 13.2 Å. The polaron is bound by 195 meV, and its mass is 1.7.", "Holes, at Γ: the conductivity mass is 5.0, and α uses ⟨√m⟩² = 5.6, over 3 bands. Summed over the polar modes, α is 14.51, and with a mean phonon of 40 meV the length √(ħ/2mω) is 4.1 Å. The polaron is bound by 1010 meV, and its mass is 5600. With the band's anisotropy, the coupling is taken to add to the polaron's mass as α = 16.17 would in a round band. The bands' mixing, which is left out, would make the polaron heavier. By direction and band, the masses run from about 1.1 to 21 or more, so one mass stands for them only roughly. The polaron's binding and mass are unsure, since so strongly coupled a carrier may well trap itself and hop, which a large polaron's model doesn't describe. None of these numbers for the holes counts as a value, since in r²SCAN another valley at a point near k = (0.99, 0, 0), or a flat stretch of the band, lies within 0.05 eV of their edge, and the model leaves that out.", "The remaining notes are on the crystal's structure and ground state.", "Only estimates put some other structures of this formula higher, so one may still be lower. They rest partly on a stored DFT result in ABINIT's r²SCAN, shifted by a fit to the scale of our DFT code's r²SCAN, and partly on a structure that a learned potential relaxed, and DFT didn't."]}, "run_times": {"this_property": ["Our DFT code, r²SCAN DFPT Γ-point phonons, permittivity and Born charges with their ground state (2 atoms, 6×6×6 k-mesh, further k-points of its own for the field's response): 5 s on 4 vCPUs (AMD EPYC).", "Our DFT code, r²SCAN single point with band energies, 4 runs (2 atoms, 6×6×6 k-mesh): from 3 s (bands at 49 k-points) to 5 s (bands at 9 k-points) on 4 vCPUs (AMD EPYC), summing to 14 s.", "Together these used 76 vCPU-seconds."]}}